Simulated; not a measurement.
{"material": "NiB", "structure_type": "space group Cmcm", "space_group": "Cmcm (63)", "method": "Plane-wave PAW DFT, on a perfect, fully ordered crystal. r²SCAN, PBEsol and RPBE each relaxed it at 0 K within its space group, and searched its primitive cell for a lower electronic or magnetic state. Each keeps its own lattice. The main method is r²SCAN, whose lattice and moments any further method takes, with no such search. Spin–orbit coupling is left out unless it's named. The linearised Boltzmann equation was solved with harmonic phonons and their couplings from density-functional perturbation theory. It leaves out thermal expansion, anharmonicity, defects, and scattering by other electrons or by spins. A mean resistivity is that of the mean conductivity. A mean free path is the Fermi surface's ρλ over the resistivity, unless it's weighted by the current.", "lab_check": "This method missed its lab check. At room temperature the main method differed from the measured phonon-limited resistivities of 10 compounds by a factor of 1.6 on average (7 too low). Studies of one compound can differ by 70%. It differed from 16 less certain values, most of which include defects' resistance, by a factor of 1.9 on average (15 too low).", "conventional_cell_by_method": {"r²SCAN": {"a_A": 2.9183, "b_A": 7.3053, "c_A": 2.9629}, "PBEsol": {"a_A": 2.892, "b_A": 7.304, "c_A": 2.9688}, "RPBE": {"a_A": 2.974, "b_A": 7.411, "c_A": 3.0002}}, "primitive_cell_in_r²SCAN": {"vectors_A": [[1.4592, -3.6526, 0.0], [1.4592, 3.6526, 0.0], [0.0, 0.0, 2.9629]], "fractional_sites": [["Ni", 0.8533, 0.1467, 0.25], ["Ni", 0.1467, 0.8533, 0.75], ["B", 0.568, 0.432, 0.25], ["B", 0.432, 0.568, 0.75]]}, "by_method": {"r²SCAN": {"resistivity_uohm_cm": {"295 K": {"along a": 11.6, "along b": 9.34, "along c": 8.17, "mean": 9.51}, "373 K": {"along a": 15.9, "along b": 12.7, "along c": 11.1, "mean": 12.9}, "673 K": {"along a": 31.6, "along b": 25.4, "along c": 21.9, "mean": 25.7}}, "at_295_K": {"mean_free_path_nm": {"along a": 12.3, "along b": 11.6, "along c": 10.6}, "current_weighted_mean_free_path_nm": {"along a": 13.4, "along b": 12.2, "along c": 11.8}}, "on_the_0_K_Fermi_surface": {"electron_phonon_coupling": 0.228, "transport_coupling": {"along a": 0.242, "along b": 0.274, "along c": 0.291}, "log_mean_phonon_meV": 32.5, "squared_plasma_energy_eV2": {"along a": 18.7, "along b": 27.0, "along c": 32.4}}}, "PBEsol": {"resistivity_uohm_cm": {"295 K": {"along a": 12.3, "along b": 9.73, "along c": 8.22, "mean": 9.8}, "373 K": {"along a": 16.7, "along b": 13.2, "along c": 11.1, "mean": 13.3}, "673 K": {"along a": 33.3, "along b": 26.4, "along c": 22.1, "mean": 26.5}}, "at_295_K": {"mean_free_path_nm": {"along a": 11.9, "along b": 11.2, "along c": 10.3}, "current_weighted_mean_free_path_nm": {"along a": 12.9, "along b": 11.8, "along c": 11.5}}, "on_the_0_K_Fermi_surface": {"electron_phonon_coupling": 0.223, "transport_coupling": {"along a": 0.239, "along b": 0.268, "along c": 0.282}, "log_mean_phonon_meV": 31.8, "squared_plasma_energy_eV2": {"along a": 17.5, "along b": 25.4, "along c": 31.2}}}, "RPBE": {"resistivity_uohm_cm": {"295 K": {"along a": 13.4, "along b": 10.7, "along c": 9.46, "mean": 11.0}, "373 K": {"along a": 18.2, "along b": 14.4, "along c": 12.8, "mean": 14.8}, "673 K": {"along a": 36.2, "along b": 28.8, "along c": 25.3, "mean": 29.4}}, "at_295_K": {"mean_free_path_nm": {"along a": 11.1, "along b": 10.5, "along c": 9.68}, "current_weighted_mean_free_path_nm": {"along a": 12.0, "along b": 11.1, "along c": 10.8}}, "on_the_0_K_Fermi_surface": {"electron_phonon_coupling": 0.221, "transport_coupling": {"along a": 0.233, "along b": 0.264, "along c": 0.281}, "log_mean_phonon_meV": 30.8, "squared_plasma_energy_eV2": {"along a": 15.9, "along b": 23.3, "along c": 27.6}}}}, "mean_resistivity_at_295_K": {"range_across_methods_as_percent_of_their_mean": 14.0, "over_copper's_in_the_same_functional": {"r²SCAN": 5.74, "PBEsol": 6.05, "RPBE": 5.87}}, "convergence_in_r²SCAN_at_295_K": {"meshes": {"electrons": [20, 20, 20], "phonons": [5, 5, 5], "scattering": [20, 20, 20]}, "compared_with": "only a scattering mesh of half the divisions", "largest_change_of_the_resistivity_along_an_axis_percent": -0.2}, "run_times": ["r²SCAN relaxation of the crystal, with a search for lower electronic states, in the DFT code (4 atoms): 74 s on 32 vCPUs (AMD EPYC).", "PBEsol relaxation of the crystal, with a search for lower electronic states, in the DFT code (4 atoms): 50 s on 32 vCPUs (AMD EPYC).", "RPBE relaxation of the crystal, with a search for lower electronic states, in the DFT code (4 atoms): 69 s on 32 vCPUs (Intel Xeon).", "r²SCAN phonons and phonon-limited resistivity, in the DFT code, 2 runs (4 atoms): 103 to 129 s each on one H100.", "PBEsol phonons and phonon-limited resistivity, in the DFT code, 2 runs (4 atoms): 80 to 87 s each on one H100.", "RPBE phonons and phonon-limited resistivity, in the DFT code, 2 runs (4 atoms): 70 to 72 s each on one H100."]}